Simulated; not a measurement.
{"formula": "La3Co2Ni4", "space_group": "C2/m", "property": "altermagnetism and spin splitting", "method": {"name": "r²SCAN", "program": "dft", "known_error": "Its classing of a given order agreed with a second analysis for all 137 antiferromagnets in our tests, so it is as sure as the calculated order and structure."}, "notes": ["The remaining notes are on the crystal's structure and ground state.", "r²SCAN puts the magnetic metals Cr, Fe and Co too low in energy beside many of their compounds, so one that has been made can seem unstable, most of all where that element is among its competing phases.", "r²SCAN can give a metal moments that are too large, or that the real one lacks, and can choose the wrong order."], "structure": {"cell": {"a": 10.827, "b": 4.038, "c": 8.122, "beta": 99.58}, "sites": [["La", "2a", 0, 0, 0], ["La", "4i", 0.3334, 0, 0.3291], ["Co", "4i", 0.3924, 0, 0.716], ["Ni", "4i", 0.0583, 0, 0.3843], ["Ni", "4i", 0.2794, 0, 0.9428]], "relaxed_in": "r²SCAN", "starting_structure": "a calculated one from the Alexandria database"}, "values": {"is_altermagnet": false, "largest_spin_moment_within_a_sphere_μB": 1.63}, "ground_state": {"method": "r²SCAN", "program": "dft", "energy_above_hull_meV_per_atom": 80, "magnetic_order": "antiferromagnetic"}, "notes_on_the_results": {"notes": ["In the calculated order, spins are parallel out to 4.04 Å, and opposed in all of the Co–Ni1 pairs at 4.13 Å and in none of the Co–Co pairs at 4.52 Å. That leaves out the Ni atoms with smaller moments. An element's sites are numbered as they come in the structure. The real crystal's pattern can be another.", "It isn't an altermagnet, since a translation takes one spin's atoms to the other's, which makes the two spins' bands the same at every k-point. None of the orders that were searched is one."]}}